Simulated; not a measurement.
{"formula": "Zr4Co2In4Sn", "space_group": "P2/m", "property": "magnetic ground state among collinear orders", "method": {"name": "r²SCAN", "program": "dft", "known_error": "On metals of V to Ni other than oxides and halides in our tests, it told rightly whether a magnet has a net moment or is an antiferromagnet in 82 of 96, made strong magnets' net moments 14% too large on average, and gave moments to 13 of 22 that have no magnetic order. Its competing phases and elements may have used any of our builds. Put on one zero, their energies agreed within 0.13 meV per atom in nine of ten, but about one magnetic run in fifty ended in another state."}, "notes": ["The moments are spins alone, and a site's is that within a sphere whose radius is about 0.4 of its atom's shortest bond.", "The values with spin–orbit coupling rest on a further run, with no atom moved and the spins started along c. All the others leave it out.", "r²SCAN puts the magnetic metals Cr, Fe and Co too low in energy beside many of their compounds, so one that has been made can seem unstable, most of all where that element is among its competing phases.", "Plain r²SCAN's moments in the antiferromagnetic metals that we tested were about right where the measured ones are large, but 1 to 2 μB too high where those are about 2 μB or less. Plain r²SCAN also gives moments, small or large, to many metals that have no magnetic order."], "caution": "Some of these results are doubtful; see the notes after them.", "structure": {"cell": {"a": 7.446, "b": 3.258, "c": 9.246, "beta": 95.11}, "sites": [["Zr", "2m", 0.2948, 0, 0.559], ["Zr", "2m", 0.3144, 0, 0.149], ["Co", "2n", 0.4259, 0.5, 0.3667], ["In", "2n", 0.042, 0.5, 0.3315], ["In", "2n", 0.3415, 0.5, 0.8522], ["Sn", "1b", 0, 0.5, 0]], "relaxed_in": "r²SCAN", "starting_structure": "a calculated one, made by putting other elements into a structure from the Materials Project or the Crystallography Open Database and relaxing it with the learned potential PET-OMat"}, "values": {"magnetic_order": "antiferromagnetic", "kind_of_order_is_decided_in_this_method": true, "net_moment_μB_per_formula_unit": 0.0, "site_moments_μB": {"Co": [1.24, -1.24]}, "with_spin_orbit": {"sizes_of_spin_moments_μB": {"Co": 1.22}}, "without_it_on_the_same_k_points": {"sizes_of_spin_moments_μB": {"Co": 1.22}}, "list_of_orders": [{"order": "spins opposed in all of the Co–Co pairs at 2.62 Å, none at 6.92 Å and none at 6.97 Å", "energy_meV_per_magnetic_atom": -48}, {"order": "the ground state's order (spins opposed in all of the Co–Co pairs at 2.62 Å, all at 6.92 Å and none at 6.97 Å)", "energy_meV_per_magnetic_atom": -48}, {"order": "spins opposed in all of the Co–Co pairs at 2.62 Å, all at 6.92 Å and all at 6.97 Å", "energy_meV_per_magnetic_atom": -46}, {"order": "spins opposed in all of the Co–Co pairs at 2.62 Å, none at 6.92 Å and all at 6.97 Å", "energy_meV_per_magnetic_atom": -43}, {"order": "parallel spins (0.9 μB on Co)", "energy_meV_per_magnetic_atom": 0}]}, "ground_state": {"method": "r²SCAN", "program": "dft", "energy_above_hull_meV_per_atom": 22}, "notes_on_the_results": {"notes": ["By their coarse meshes of k-points, the list's energies can be several meV off.", "Spins are opposed in all of the Co–Co pairs at 2.61 Å and in none at 3.26 Å. The spins form (1 0 −2) layers 1.6 to 2.5 Å apart, two up and two down.", "This is the lowest state found from 17 collinear starts. The list's distances and energies, per Co, are from rougher runs with fewer k-points, on the structure relaxed from parallel spins. With the two compared states relaxed and with the full k-points, this state lies 57 meV per Co below parallel spins. The order that is lowest in the list has no final run to set against this one, so the pattern of the opposed spins is in doubt. The list leaves out further states, from −5.2 up."]}}